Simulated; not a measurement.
{"material": "amorphous SiO₂/largely crystalline HfO₂ with an oxide layer of 50% B and 50% Mg", "family": "dipole layers between amorphous silica and largely crystalline hafnia", "design": {"dopant": "Mg", "codopant": "B", "share": 50}, "added_cations_1e14_per_cm2": {"B": 3.63, "Mg": 3.63}, "method": "Learned potentials made this structure. NEP89 quenched the two films, and PET-MAD relaxed them, and then, with every mass set to 25 u, melted the middle of the stack at 5000 K, held it at 3200 K for 4.5 ps, cooled it to 1400 K in 9 ps and then to 100 K, and relaxed it. r²SCAN at 500 eV (PAW, Γ point, dipole correction) then relaxed it for up to 12 steps, towards 0.12 eV/Å. Atoms tagged 0 stayed where the potentials put them, and those tagged 2 moved as one body. The undoped stacks' and crystalline oxides' values were calculated beforehand in the DFT code, with the same PAW files. A threshold shift is the vacuum step of a blank, which is the same stack with a layer of HfO₂, less this stack's.", "check_against_measurements": "This method missed its check: for six elements, differences between mean shifts were 0.32 V off, where 0.25 was allowed and predicting no change gives 0.44. That supports a large change's direction, and not its size. The other quantities are unchecked.", "limits": "There is no silicon channel, gate metal or fixed charge, and the layer was put at the interface by hand. The potentials have no explicit long-range electrostatics. PET-MAD's energies favour large dipoles more than r²SCAN's do, so it probably exaggerates differences between layers. The slab's free faces can set its gap. The melt's height is fixed by an assumed volume for each oxide, which the added thickness mostly repeats.", "note": "This is one small glass. Its step scatters from glass to glass by 0.6 to 1.2 V, depending on the layer, so only the mean of many is a prediction. A state's shares are as the DFT code divides it among the atoms, and another division would give other shares.", "zero_of_the_shifts": "The blank only adds HfO₂ to HfO₂, which should shift nothing, yet its vacuum step lies 0.26 ± 0.05 V from that of the stack with no layer, for an unknown cause. So the zero of these shifts is unsure by about that much, and those from the blank were mostly more negative than the measured ones. This layer's mean shift is negative from the blank and positive from the stack with no layer, so the calculation doesn't show which way it moves a threshold.", "threshold_shift_of_all_cells_V": {"mean": -0.23, "standard_error": 0.079, "cells": 127, "mean_from_the_stack_with_no_layer": 0.039}, "r2SCAN": {"vacuum_step_hafnia_less_silica_eV": -1.237, "slab_gap_eV": 4.028, "highest_filled_state_shares": {"O": 0.94, "Si": 0.0, "Hf": 0.02, "Mg": 0.01, "B": 0.02}, "lowest_empty_state_shares": {"O": 0.39, "Si": 0.0, "Hf": 0.61, "Mg": 0.0, "B": 0.0}, "threshold_shift_V": 0.008, "largest_force_left_eV_per_angstrom": 0.088, "dopants": {"B": {"effective_coordination_number": 2.95, "oxygen_bond_angstrom": 1.377, "share_of_its_oxygens_on_Si": 0.0, "share_of_its_oxygens_on_Hf": 0.82}, "Mg": {"effective_coordination_number": 4.37, "oxygen_bond_angstrom": 2.047, "share_of_its_oxygens_on_Si": 0.07, "share_of_its_oxygens_on_Hf": 0.87}}, "Si_O_Si_bridges": 48, "oxygens_on_one_Si": 0, "O_O_bonds": 0}, "structure_from_the_learned_potentials": {"cell_angstrom": [10.5, 10.5, 29.0], "elements": "O Si O O Si Si O O O O O Si O Si O Si O O Si O O O O Si Si O Si O Si O Si O O O Si Si O O Si O O O Si O Si O Si Si Si O O O Si Si O O O Si O O O O O O O Si O O O O O O O O O Hf Hf O O O O O O O O Hf O O O O O O O Hf O O O O O O Hf Hf O O O O Hf O Hf Hf O O O Hf Hf O O O O Hf O O O Hf O Hf O O O Hf Hf Hf O Hf O Hf O Hf Hf Hf Hf O O Hf Mg O Mg B O O Mg B O O Mg B O O B O O O", "tags": "100000110010011000101101101111001010101110010001001100001110001000001010212211122222122112221212211112211111122111121221112122222222221111221111111111111111111111", "positions_angstrom": [[8.416, 9.445, 9.907], [5.124, 1.172, 6.51], [5.323, 3.706, 8.848], [8.865, 1.651, 6.213], [7.66, 2.62, 6.732], [10.136, 1.412, 7.183], [7.732, 1.273, 12.608], [3.702, 0.416, 10.673], [8.237, 4.099, 6.479], [4.528, 6.225, 8.854], [3.402, 7.111, 14.821], [8.641, 9.618, 8.34], [7.549, 8.554, 5.488], [3.507, 0.917, 12.208], [3.06, 2.47, 12.201], [0.167, 6.698, 8.874], [8.772, 8.165, 7.638], [3.753, 8.69, 9.315], [2.822, 9.975, 9.697], [9.89, 0.076, 8.061], [9.866, 4.249, 10.469], [5.009, 0.938, 12.839], [0.75, 8.021, 8.078], [9.783, 7.337, 11.877], [0.985, 9.862, 12.116], [2.434, 0.303, 8.374], [7.315, 8.666, 10.812], [8.234, 7.77, 11.778], [2.316, 3.474, 11.188], [3.289, 4.32, 10.234], [5.025, 7.752, 8.898], [9.002, 6.321, 5.669], [6.172, 1.771, 10.57], [10.246, 2.674, 8.211], [9.238, 1.603, 12.124], [6.013, 2.256, 9.045], [10.309, 0.438, 12.501], [3.163, 4.462, 7.45], [10.284, 2.812, 9.803], [1.399, 4.454, 12.11], [6.452, 9.758, 11.594], [3.552, 1.296, 6.13], [1.809, 5.321, 7.148], [2.352, 10.433, 12.86], [9.44, 5.14, 6.698], [1.423, 5.681, 8.701], [2.34, 0.419, 6.764], [10.282, 4.409, 12.056], [8.935, 7.883, 6.029], [7.305, 10.165, 7.615], [1.45, 9.665, 10.554], [9.646, 3.068, 12.753], [4.047, 4.688, 8.842], [1.264, 8.144, 6.528], [5.156, 1.198, 8.148], [0.493, 4.634, 6.428], [6.257, 7.811, 9.949], [6.337, 0.836, 11.898], [9.308, 1.724, 10.503], [9.471, 5.82, 8.175], [0.996, 1.225, 6.358], [10.416, 8.448, 5.625], [9.745, 5.85, 12.643], [2.024, 6.709, 6.282], [6.22, 2.295, 6.02], [6.49, 9.203, 6.567], [7.465, 2.416, 8.336], [5.609, 8.139, 7.422], [10.347, 7.072, 10.386], [2.268, 9.375, 6.241], [1.317, 2.551, 10.284], [5.518, 10.246, 5.832], [4.482, 5.046, 23.462], [3.233, 8.474, 19.187], [6.966, 10.295, 21.694], [8.441, 3.296, 23.081], [9.772, 6.767, 19.404], [0.052, 9.964, 17.667], [1.118, 6.414, 15.005], [1.716, 3.292, 21.696], [4.484, 8.544, 23.459], [6.963, 3.297, 21.699], [9.688, 3.304, 21.494], [4.484, 1.545, 23.459], [3.497, 6.43, 17.516], [5.851, 5.046, 21.989], [4.441, 10.298, 21.502], [10.452, 1.518, 19.819], [3.925, 2.446, 16.007], [1.716, 6.792, 21.698], [2.042, 1.54, 23.509], [9.736, 1.548, 23.448], [5.239, 1.56, 19.818], [0.603, 5.043, 21.981], [0.345, 3.546, 17.739], [7.296, 8.547, 23.51], [2.041, 5.04, 23.511], [8.575, 5.23, 19.17], [0.445, 8.608, 19.864], [8.487, 8.208, 18.997], [9.674, 3.418, 19.376], [0.606, 8.542, 21.978], [4.438, 6.798, 21.503], [5.763, 5.004, 19.828], [6.033, 6.753, 17.846], [7.853, 0.1, 18.53], [1.898, 5.06, 18.177], [0.518, 1.585, 15.92], [2.195, 1.949, 16.91], [0.606, 1.542, 21.978], [7.297, 1.545, 23.509], [0.075, 4.358, 14.907], [2.105, 4.522, 16.162], [9.558, 10.193, 19.372], [4.55, 6.785, 19.314], [2.042, 8.544, 23.509], [2.708, 0.261, 17.98], [6.965, 6.795, 21.699], [1.719, 10.293, 21.692], [1.624, 8.757, 17.934], [1.843, 8.466, 15.989], [5.52, 10.254, 17.622], [9.735, 5.048, 23.455], [4.516, 3.447, 19.426], [9.736, 8.544, 23.45], [8.442, 6.794, 23.082], [4.436, 3.301, 21.504], [9.689, 6.796, 21.493], [7.294, 5.045, 23.512], [3.187, 3.291, 23.088], [8.442, 10.294, 23.079], [5.853, 1.545, 21.987], [9.692, 10.296, 21.493], [3.188, 10.292, 23.085], [0.747, 6.803, 17.977], [9.406, 3.103, 16.217], [8.226, 9.093, 16.198], [6.918, 8.795, 17.809], [3.188, 6.792, 23.088], [5.854, 8.546, 21.987], [4.372, 10.235, 19.219], [5.7, 8.615, 19.767], [0.538, 5.003, 19.877], [4.851, 6.512, 16.019], [9.25, 5.876, 14.804], [6.269, 7.998, 15.712], [7.187, 4.773, 17.838], [4.826, 3.41, 16.352], [5.588, 3.246, 17.556], [8.256, 1.537, 15.884], [6.952, 1.493, 17.468], [1.174, 5.044, 15.325], [3.265, 5.194, 19.667], [8.284, 4.769, 16.133], [9.572, 0.096, 16.067], [7.623, 8.16, 15.337], [8.276, 7.441, 14.459], [5.087, 4.584, 15.696], [2.138, 7.358, 15.256], [0.309, 8.42, 12.555], [2.795, 3.102, 18.452], [8.269, 2.9, 18.1]]}, "structure_after_r2SCAN": {"cell_angstrom": [10.5, 10.5, 29.0], "elements": "O Si O O Si Si O O O O O Si O Si O Si O O Si O O O O Si Si O Si O Si O Si O O O Si Si O O Si O O O Si O Si O Si Si Si O O O Si Si O O O Si O O O O O O O Si O O O O O O O O O Hf Hf O O O O O O O O Hf O O O O O O O Hf O O O O O O Hf Hf O O O O Hf O Hf Hf O O O Hf Hf O O O O Hf O O O Hf O Hf O O O Hf Hf Hf O Hf O Hf O Hf Hf Hf Hf O O Hf Mg O Mg B O O Mg B O O Mg B O O B O O O", "tags": "100000110010011000101101101111001010101110010001001100001110001000001010212211122222122112221212211112211111122111121221112122222222221111221111111111111111111111", "positions_angstrom": [[8.433, 9.444, 9.908], [5.124, 1.172, 6.51], [5.323, 3.706, 8.848], [8.865, 1.651, 6.213], [7.66, 2.62, 6.732], [10.136, 1.412, 7.183], [7.772, 1.337, 12.63], [3.748, 0.423, 10.662], [8.237, 4.099, 6.479], [4.528, 6.225, 8.854], [4.034, 7.261, 14.829], [8.641, 9.618, 8.34], [7.549, 8.554, 5.488], [3.559, 0.912, 12.2], [3.104, 2.463, 12.192], [0.167, 6.698, 8.874], [8.772, 8.165, 7.638], [3.753, 8.69, 9.315], [2.848, 9.991, 9.696], [9.89, 0.076, 8.061], [9.923, 4.267, 10.473], [5.053, 0.941, 12.841], [0.75, 8.021, 8.078], [9.807, 7.372, 11.891], [1.019, 9.904, 12.101], [2.434, 0.303, 8.374], [7.335, 8.669, 10.821], [8.237, 7.744, 11.782], [2.357, 3.459, 11.179], [3.314, 4.318, 10.231], [5.025, 7.752, 8.898], [9.002, 6.321, 5.669], [6.198, 1.775, 10.57], [10.246, 2.674, 8.211], [9.287, 1.66, 12.166], [6.013, 2.256, 9.045], [10.366, 0.494, 12.522], [3.163, 4.462, 7.45], [10.318, 2.822, 9.809], [1.47, 4.468, 12.082], [6.523, 9.784, 11.623], [3.552, 1.296, 6.13], [1.809, 5.321, 7.148], [2.399, 10.433, 12.847], [9.44, 5.14, 6.698], [1.423, 5.681, 8.701], [2.34, 0.419, 6.764], [10.358, 4.444, 12.051], [8.935, 7.883, 6.029], [7.305, 10.165, 7.615], [1.469, 9.725, 10.54], [9.73, 3.122, 12.792], [4.047, 4.688, 8.842], [1.264, 8.144, 6.528], [5.156, 1.198, 8.148], [0.493, 4.634, 6.428], [6.257, 7.845, 9.95], [6.39, 0.861, 11.913], [9.339, 1.763, 10.542], [9.471, 5.82, 8.175], [0.996, 1.225, 6.358], [10.416, 8.448, 5.625], [9.874, 5.89, 12.656], [2.024, 6.709, 6.282], [6.22, 2.295, 6.02], [6.49, 9.203, 6.567], [7.465, 2.416, 8.336], [5.609, 8.139, 7.422], [10.326, 7.09, 10.375], [2.268, 9.375, 6.241], [1.357, 2.548, 10.265], [5.518, 10.246, 5.832], [5.165, 5.322, 23.484], [3.897, 8.726, 19.168], [7.649, 10.571, 21.716], [9.124, 3.571, 23.103], [10.444, 7.04, 19.429], [0.689, 10.222, 17.67], [1.737, 6.605, 15.04], [2.4, 3.568, 21.717], [5.167, 8.82, 23.48], [7.646, 3.572, 21.721], [10.372, 3.58, 21.516], [5.168, 1.821, 23.481], [4.172, 6.633, 17.528], [6.534, 5.322, 22.011], [5.125, 10.573, 21.524], [11.119, 1.786, 19.834], [4.526, 2.672, 16.065], [2.4, 7.068, 21.72], [2.725, 1.816, 23.531], [10.419, 1.823, 23.469], [5.911, 1.827, 19.826], [1.286, 5.318, 22.002], [0.98, 3.784, 17.778], [7.979, 8.822, 23.532], [2.724, 5.316, 23.532], [9.25, 5.506, 19.231], [1.121, 8.89, 19.878], [9.152, 8.465, 18.998], [10.326, 3.687, 19.416], [1.289, 8.817, 22.0], [5.121, 7.073, 21.525], [6.435, 5.258, 19.831], [6.685, 7.019, 17.863], [8.516, 0.35, 18.54], [2.555, 5.328, 18.221], [1.095, 1.857, 15.97], [2.772, 2.258, 16.959], [1.29, 1.817, 22.0], [7.98, 1.82, 23.531], [0.65, 4.563, 14.924], [2.691, 4.699, 16.194], [10.225, 10.466, 19.389], [5.208, 7.055, 19.328], [2.725, 8.819, 23.531], [3.335, 0.538, 18.024], [7.648, 7.071, 21.721], [2.402, 10.569, 21.714], [2.278, 9.038, 17.938], [2.519, 8.654, 16.012], [6.158, 10.485, 17.642], [10.418, 5.324, 23.477], [5.161, 3.712, 19.452], [10.42, 8.82, 23.472], [9.125, 7.069, 23.104], [5.12, 3.576, 21.526], [10.372, 7.072, 21.515], [7.978, 5.321, 23.534], [3.87, 3.567, 23.11], [9.126, 10.57, 23.101], [6.537, 1.82, 22.009], [10.375, 10.572, 21.515], [3.872, 10.567, 23.107], [1.408, 7.063, 18.0], [9.99, 3.365, 16.286], [8.831, 9.37, 16.18], [7.579, 9.048, 17.83], [3.872, 7.067, 23.11], [6.538, 8.822, 22.009], [5.018, 10.504, 19.233], [6.359, 8.884, 19.788], [1.213, 5.275, 19.902], [5.508, 6.723, 16.015], [9.863, 6.113, 14.864], [6.936, 8.174, 15.67], [7.818, 5.06, 17.953], [5.432, 3.64, 16.377], [6.197, 3.508, 17.583], [8.827, 1.825, 15.938], [7.554, 1.761, 17.539], [1.766, 5.23, 15.352], [3.925, 5.471, 19.707], [8.905, 5.07, 16.232], [10.158, 0.375, 16.102], [8.275, 8.409, 15.32], [8.983, 7.722, 14.447], [5.692, 4.797, 15.69], [2.781, 7.534, 15.283], [0.359, 8.462, 12.501], [3.422, 3.368, 18.52], [8.887, 3.158, 18.188]]}, "run_times": ["melt and quench of 2 cells with the learned potential PET-MAD, 64 runs (162 atoms): 2,674 to 4,575 s each on 4 vCPUs (AMD EPYC, Intel Xeon).", "r²SCAN relaxation, 128 runs (162 atoms): 99 to 1,332 s each on 16 vCPUs (AMD EPYC, Intel Xeon).", "HSE06 single point, 4 runs (162 atoms): 365 to 832 s each on 16 vCPUs (AMD EPYC, Intel Xeon)."]}